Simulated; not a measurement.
{"layers_of": "NH2", "formula": "H2N", "series": "Only the coverage changes.", "face": "CoSi(100)", "about": "Part of a network of reactions for the thermal atomic layer deposition of CoSi on itself. The slab was cut from the crystal at rev-vdW-DF2's lattice (a = 4.419 Å), and is 7.5 Å thick, with its lowest 50% of atoms held and Co and Si outermost. In rev-vdW-DF2 it had the lowest surface energy, by only 1 to 3%, of 29 endings of 6 low-index faces that aren't polar, each in its smallest cell, at chemical potentials midway between those of the film's equilibria with its two neighbouring solids. In rev-vdW-DF2's tests of this slab with Cl, CO and an adatom, a finer k-mesh than the energies' moved an energy of adsorption by up to 0.008 eV (0.5%), a wider cell (where the site was the same) by 0.005 eV (0.3%), and more held layers by 0.01 eV (0.7%), where the percentages are of those energies' mean size. The clean slab has no moment in rev-vdW-DF2, but r²SCAN+rVV10 has a magnetic state that is 20 meV an atom lower, which isn't used.", "method": "Plane-wave PAW DFT in our DFT code. rev-vdW-DF2 made the structures and vibrations, from starts that learned potentials proposed, and r²SCAN+rVV10, optB88-vdW and RPBE are single points on those structures. optB88-vdW is close kin to rev-vdW-DF2, so their agreement shows little. RPBE has no dispersion, so it binds large fragments too weakly, to the slab and to each other. A star marks what is adsorbed. Energies are electronic, with no zero-point energy unless they say so. PET-MAD ran with D3 dispersion. The slab is Co48Si48, with its lowest 48 atoms held, in a cell of 1.17 nm² by 25 Å, with a dipole correction. Its k-mesh is 2×2 shifted for structures and 3×3 for energies, which are extrapolated from a Gaussian smearing of 0.2 eV. Each energy had a search for lower electronic states. rev-vdW-DF2's also tested for a magnet, and the other methods have spin only where it found one. Each layer is the lowest that was found with every copy whole and touching the slab, and with no atom of the slab over about 1.8 Å from its site. It has to repeat with the cell, so an order that doesn't fit is missed. Copies may not come within bonding distance, of about 1.25 single bonds, except by metal, Si or B atoms, or as bare P. Nothing here tests a layer against breaking up, or against a compound of the film.", "known_errors": ["Against 9 binding energies of H, O and small molecules on Ru, Rh and Ir, derived from measurements, the mean absolute error was 0.33 eV (29% of the mean size) in rev-vdW-DF2, 0.49 (43%) in r²SCAN+rVV10, 0.33 (29%) in optB88-vdW and 0.29 (25%) in RPBE. In rev-vdW-DF2, all of them were too strong. RPBE's error is mostly that of NH₃ and two alkanes, which it binds too weakly or not at all. In rev-vdW-DF2, 7 differences between them of over 0.2 eV (0.61 on average) were 25% off, and 100% had the right sign. So rev-vdW-DF2 missed our pass mark (0.2 eV and 25%, with differences under 50% off and 85% right in sign). Trends between faces are barely tested. No measured case had a halogen, a precursor or a large ligand, or was on Mo or a compound.", "Against the 7 densest layers seen in vacuum on Ru and Rh, the mean absolute error was 0.10 of a layer (17% of the mean size) in rev-vdW-DF2, 0.14 (23%) in r²SCAN+rVV10, 0.10 (17%) in optB88-vdW and 0.08 (14%) in RPBE. Ours end where one more molecule binds by under 30 kT, partly at assumed temperatures, and Cl's and Br's were 56% and 31% too dense in rev-vdW-DF2, though slow sticking may limit the measured ones. Against 2 measured falls of binding with coverage on Ru, the mean absolute error was 0.18 eV (41% of the mean size) in rev-vdW-DF2, 0.15 (34%) in r²SCAN+rVV10, 0.18 (40%) in optB88-vdW and 0.07 (16%) in RPBE. So rev-vdW-DF2 met our pass mark (20% in the layers, and 0.2 eV and 50% in the falls). No measured case was of a large ligand, or on Mo or a compound.", "For 42 random fragments and faces, a search twice as long from another seed differed by 0.010 eV a copy on average over 216 counts (4% of their mean change with coverage), and 0.24 at worst, where no atom of the slab had moved by over 0.8 Å. Where one had, it was 0.037 eV a copy on average over 69 counts (11% of their mean change with coverage), and 0.23 at worst.", "In 54 random cases with no spin in the narrower cells, VASP's r²SCAN+rVV10 gave the changes in a copy's mean energy with coverage within 0.011 eV of this program's on average (2.4% of their mean size), and 0.05 eV at worst."], "search": "At each count the learned potential PET-MAD began 64 to 96 relaxations, of ordered and random arrangements and of changes to the lowest. Another learned potential also ranked the lowest, with short anneals. DFT relaxed up to 7 of each count, and a lower one may exist.", "reaction": "NH3(g) → NH2* + 0.5 H2(g)", "how_to_read": "A further copy's energy is the mean for those added since the row before. Structures have z from the clean slab's highest atom. Distances between copies leave out H. Only the last listed copy vibrates, with everything else still, and it needn't be a typical one.", "clean_face_in_rev-vdW-DF2": {"sides_Å": [[12.5, 0.0], [-3.12, 9.37]], "repeats_of_its_smallest_cell": 6, "work_function_eV": 4.79, "highest_atoms_Å": "Si 7.82 3.70 -2.17; Si 10.94 0.57 -2.17; Si 1.57 3.70 -2.17; Si 4.69 0.57 -2.17; Si 4.69 6.82 -2.17; Si -1.56 6.82 -2.17; Co 5.61 4.66 -2.16; Co 8.74 1.54 -2.16; Co -0.64 4.66 -2.16; Co 2.48 1.54 -2.16; Co 2.48 7.79 -2.16; Co 8.73 7.79 -2.16; Co 4.73 2.49 -0.87; Co 4.74 8.74 -0.87; Co 10.98 2.49 -0.86; Co -1.52 8.74 -0.87; Co 1.61 5.62 -0.87; Co 7.86 5.61 -0.87; Si 6.86 1.55 -0.64; Si 6.86 7.79 -0.64; Si 0.61 1.55 -0.64; Si 0.61 7.80 -0.64; Si 3.73 4.67 -0.64; Si 9.98 4.67 -0.64; Si 6.35 4.07 0.00; Si 9.47 0.95 0.00; Si 0.10 4.08 0.00; Si 3.22 0.95 0.00; Si 3.22 7.20 0.00; Si 9.47 7.20 0.00; Co 8.46 3.07 -0.07; Co 8.46 9.32 -0.07; Co 2.21 3.08 -0.07; Co 2.21 9.33 -0.07; Co 5.34 6.20 -0.07; Co -0.91 6.20 -0.07"}, "layers": [{"copies": 1, "per_nm²": 0.9, "each_further_copy_eV": {"rev-vdW-DF2": -0.94, "r²SCAN+rVV10": -1.05, "optB88-vdW": -0.96, "RPBE": -0.54, "range": "0.51 eV, 58% of their mean size (0.11 eV without RPBE)", "signs": "agree"}, "in_rev-vdW-DF2": {"copies_by_their_bonds": {"N to 1 Co and 1 Si": 1}, "bonds_to_the_slab_Å": {"N–Co": "2.06", "N–Si": "1.82"}, "mean_bader_charge_e": -0.65, "work_function_eV": 4.36, "moment_of_the_cell_μB": 0.2, "largest_move_of_a_slab_atom_Å": 0.14, "the_last_copy's_wavenumbers_cm-1": "177 300 539 642 748 787 1505 3350 3444", "structure_Å": "N 2.57 1.73 1.50; H 3.25 2.06 2.19; H 1.76 1.33 1.98"}}, {"copies": 4, "per_nm²": 3.4, "each_further_copy_eV": {"rev-vdW-DF2": -0.81, "r²SCAN+rVV10": -0.91, "optB88-vdW": -0.82, "RPBE": -0.36, "range": "0.55 eV, 76% of their mean size (0.10 eV without RPBE)", "signs": "agree"}, "mean_of_all_copies_eV": {"rev-vdW-DF2": -0.84, "r²SCAN+rVV10": -0.94, "optB88-vdW": -0.86, "RPBE": -0.41}, "in_rev-vdW-DF2": {"copies_by_their_bonds": {"N to 1 Co and 1 Si": 4}, "bonds_to_the_slab_Å": {"N–Co": "2.07 to 2.10", "N–Si": "1.82"}, "to_the_nearest_other_copy_Å": "4.43", "mean_bader_charge_e": -0.68, "work_function_eV": 3.37, "moment_of_the_cell_μB": 0.52, "largest_move_of_a_slab_atom_Å": 0.14, "the_last_copy's_wavenumbers_cm-1": "174 294 524 631 701 768 1492 3345 3447", "structure_Å": "N 8.79 1.71 1.51; H 9.46 1.99 2.23; H 7.96 1.30 1.95; N -0.59 4.86 1.52; H 0.09 5.17 2.21; H -1.43 4.48 1.98; N 2.54 1.71 1.51; H 3.22 1.99 2.23; H 1.71 1.30 1.95; N 5.66 4.85 1.52; H 6.34 5.17 2.21; H 4.82 4.48 1.98"}}, {"copies": 6, "per_nm²": 5.1, "each_further_copy_eV": {"rev-vdW-DF2": -0.62, "r²SCAN+rVV10": -0.72, "optB88-vdW": -0.63, "RPBE": -0.14, "range": "0.58 eV, 110% of their mean size (0.10 eV without RPBE)", "signs": "agree"}, "mean_of_all_copies_eV": {"rev-vdW-DF2": -0.77, "r²SCAN+rVV10": -0.87, "optB88-vdW": -0.78, "RPBE": -0.32}, "in_rev-vdW-DF2": {"copies_by_their_bonds": {"N to 1 Co and 1 Si": 6}, "bonds_to_the_slab_Å": {"N–Co": "2.09 to 2.10", "N–Si": "1.83"}, "to_the_nearest_other_copy_Å": "4.42", "mean_bader_charge_e": -0.69, "work_function_eV": 2.93, "moment_of_the_cell_μB": 0.34, "largest_move_of_a_slab_atom_Å": 0.1, "the_last_copy's_wavenumbers_cm-1": "177 269 516 622 683 758 1488 3337 3441", "structure_Å": "N 2.51 1.71 1.53; H 3.17 1.98 2.26; H 1.66 1.33 1.94; N 2.51 7.96 1.53; H 3.17 8.23 2.26; H 1.66 7.58 1.94; N 8.76 1.71 1.53; H 9.42 1.98 2.26; H 7.91 1.33 1.94; N -0.61 4.83 1.53; H 0.05 5.11 2.26; H -1.47 4.45 1.94; N 8.76 7.96 1.53; H 9.42 8.23 2.26; H 7.91 7.58 1.94; N 5.64 4.83 1.53; H 6.30 5.11 2.26; H 4.78 4.45 1.94"}}, {"copies": 8, "per_nm²": 6.8, "each_further_copy_eV": {"rev-vdW-DF2": 0.05, "r²SCAN+rVV10": -0.03, "optB88-vdW": -0.04, "RPBE": 0.63, "range": "0.67 eV, 357% of their mean size (0.09 eV without RPBE)", "signs": "differ"}, "mean_of_all_copies_eV": {"rev-vdW-DF2": -0.56, "r²SCAN+rVV10": -0.66, "optB88-vdW": -0.6, "RPBE": -0.08}, "in_rev-vdW-DF2": {"copies_by_their_bonds": {"N to 1 Co and 1 Si": 7, "N to 1 Co": 1}, "bonds_to_the_slab_Å": {"N–Co": "1.96 to 2.14", "N–Si": "1.81 to 1.86"}, "to_the_nearest_other_copy_Å": "2.85 to 3.77", "mean_bader_charge_e": -0.66, "work_function_eV": 2.88, "largest_move_of_a_slab_atom_Å": 0.54, "the_last_copy_is_bonded": "N to 1 Co and 1 Si", "the_last_copy's_wavenumbers_cm-1": "229 298 533 679 714 744 1488 3301 3411", "structure_Å": "N 8.65 1.59 1.51; H 9.25 1.85 2.30; H 7.77 1.15 1.84; N 2.56 1.67 1.51; H 3.23 1.92 2.24; H 1.70 1.30 1.93; N 8.72 7.97 1.56; H 9.38 8.25 2.29; H 7.86 7.61 1.98; N 3.99 6.92 1.57; H 4.19 7.80 2.06; H 3.68 6.19 2.22; N 5.78 4.70 1.52; H 6.51 4.93 2.19; H 4.95 4.32 1.99; N 5.77 0.36 1.91; H 5.23 -0.22 2.56; H 5.49 1.33 2.14; N -0.06 7.32 1.57; H -0.60 8.03 2.08; H 0.55 6.81 2.22; N -0.79 4.55 1.48; H -1.65 4.05 1.73; H -0.26 4.80 2.33"}}, {"copies": 10, "per_nm²": 8.5, "mean_of_all_copies_eV": {"rev-vdW-DF2": -0.43, "r²SCAN+rVV10": -0.52, "optB88-vdW": -0.47, "RPBE": 0.09}, "in_rev-vdW-DF2": {"copies_by_their_bonds": {"N to 1 Co and 1 Si": 8, "N to 1 Co": 1, "N to 1 Si": 1}, "bonds_to_the_slab_Å": {"N–Co": "1.97 to 2.12", "N–Si": "1.80 to 1.85"}, "to_the_nearest_other_copy_Å": "2.76 to 3.74", "mean_bader_charge_e": -0.67, "work_function_eV": 2.66, "largest_move_of_a_slab_atom_Å": 1.0, "the_last_copy_is_bonded": "N to 1 Co and 1 Si", "the_last_copy's_wavenumbers_cm-1": "215 313 553 671 755 805 1506 3278 3386", "structure_Å": "N 8.79 2.72 1.93; H 7.99 2.50 2.52; H 9.36 3.44 2.36; N 8.85 7.73 1.44; H 9.51 7.97 2.19; H 8.00 7.30 1.82; N 5.70 4.79 1.53; H 6.39 5.06 2.23; H 4.84 4.46 1.96; N -0.62 6.62 1.91; H 0.12 6.05 2.34; H -1.44 6.44 2.50; N -0.06 3.50 1.99; H 0.86 3.27 2.39; H -0.50 4.21 2.59; N 11.05 0.95 1.78; H 11.63 1.80 1.99; H 10.91 0.39 2.63; N -1.02 9.32 1.04; H -0.69 8.46 1.55; H -1.81 9.74 1.55; N 5.34 9.43 1.08; H 5.75 8.61 1.55; H 4.50 9.71 1.60; N 4.55 1.02 1.72; H 5.08 1.87 1.93; H 4.38 0.47 2.56; N 2.45 7.78 1.47; H 3.06 8.02 2.26; H 1.56 7.41 1.82"}}, {"copies": 12, "per_nm²": 10.2, "mean_of_all_copies_eV": {"rev-vdW-DF2": -0.35, "r²SCAN+rVV10": -0.43, "optB88-vdW": -0.4, "RPBE": 0.19}, "in_rev-vdW-DF2": {"copies_by_their_bonds": {"N to 1 Co and 1 Si": 8, "N to 1 Si": 2, "N to 1 Co": 2}, "bonds_to_the_slab_Å": {"N–Co": "1.96 to 2.08", "N–Si": "1.79 to 1.90"}, "to_the_nearest_other_copy_Å": "2.71 to 3.07", "mean_bader_charge_e": -0.65, "work_function_eV": 2.83, "largest_move_of_a_slab_atom_Å": 0.9, "the_last_copy_is_bonded": "N to 1 Co and 1 Si", "the_last_copy's_wavenumbers_cm-1": "217 313 552 673 742 799 1498 3309 3404", "structure_Å": "N 8.87 2.62 1.89; H 8.13 2.33 2.52; H 9.50 3.27 2.35; N 8.81 7.69 1.42; H 9.44 7.96 2.19; H 7.92 7.34 1.79; N 6.04 3.60 1.99; H 6.90 3.69 2.53; H 5.38 4.28 2.39; N 5.69 6.72 1.91; H 4.86 6.56 2.50; H 6.40 6.11 2.33; N -0.66 6.61 1.91; H 0.09 6.06 2.35; H -1.48 6.41 2.49; N -0.16 3.49 1.98; H 0.73 3.23 2.42; H -0.62 4.21 2.55; N 11.08 0.87 1.76; H 11.62 1.74 1.99; H 10.91 0.30 2.59; N -1.03 9.27 1.04; H -0.72 8.40 1.56; H -1.81 9.71 1.54; N 5.35 9.36 1.01; H 5.67 8.49 1.52; H 4.51 9.71 1.50; N 4.55 1.00 1.66; H 5.13 1.84 1.88; H 4.40 0.43 2.50; N 3.03 4.00 1.49; H 2.44 4.67 1.99; H 3.57 3.43 2.15; N 2.57 7.78 1.44; H 3.22 8.05 2.19; H 1.70 7.42 1.84"}}, {"copies": 13, "per_nm²": 11.1, "mean_of_all_copies_eV": {"rev-vdW-DF2": -0.26, "r²SCAN+rVV10": -0.33, "optB88-vdW": -0.32, "RPBE": 0.29}, "in_rev-vdW-DF2": {"copies_by_their_bonds": {"N to 1 Co and 1 Si": 8, "N to 1 Si": 3, "N to 1 Co": 2}, "bonds_to_the_slab_Å": {"N–Co": "1.96 to 2.08", "N–Si": "1.80 to 1.90"}, "to_the_nearest_other_copy_Å": "2.65 to 3.05", "mean_bader_charge_e": -0.66, "work_function_eV": 2.92, "largest_move_of_a_slab_atom_Å": 1.08, "the_last_copy_is_bonded": "N to 1 Si", "the_last_copy's_wavenumbers_cm-1": "208 322 431 490 601 773 1487 3363 3452", "structure_Å": "N 5.99 3.60 1.98; H 6.85 3.56 2.54; H 5.39 4.31 2.40; N 5.69 6.68 1.90; H 4.87 6.54 2.51; H 6.41 6.08 2.32; N 2.51 7.76 1.41; H 3.12 8.03 2.19; H 1.59 7.42 1.76; N -0.07 3.44 1.98; H 0.83 3.29 2.44; H -0.73 3.92 2.59; N 4.57 1.00 1.65; H 5.12 1.85 1.88; H 4.40 0.42 2.48; N -0.29 6.68 1.87; H 0.19 5.89 2.32; H -1.07 6.87 2.51; N 11.06 0.91 1.74; H 11.63 1.78 1.93; H 10.94 0.34 2.59; N 8.63 2.34 1.88; H 7.80 1.97 2.34; H 9.13 3.03 2.46; N -1.00 9.29 1.02; H -0.58 8.48 1.53; H -1.77 9.72 1.55; N 5.36 9.24 0.96; H 5.70 8.36 1.46; H 4.52 9.54 1.47; N 8.82 7.77 1.39; H 9.44 8.06 2.15; H 7.95 7.39 1.77; N 3.02 4.01 1.46; H 3.58 3.47 2.12; H 2.44 4.70 1.95; N 9.70 4.83 2.26; H 10.26 5.57 2.67; H 8.72 4.99 2.54"}}, {"copies": 14, "per_nm²": 11.9, "mean_of_all_copies_eV": {"rev-vdW-DF2": -0.16, "r²SCAN+rVV10": -0.22, "optB88-vdW": -0.22, "RPBE": 0.41}, "in_rev-vdW-DF2": {"copies_by_their_bonds": {"N to 1 Co and 1 Si": 9, "N to 1 Si": 3, "N to 1 Co": 2}, "bonds_to_the_slab_Å": {"N–Co": "1.96 to 2.11", "N–Si": "1.77 to 1.88"}, "to_the_nearest_other_copy_Å": "2.61 to 2.94", "mean_bader_charge_e": -0.66, "work_function_eV": 2.79, "moment_of_the_cell_μB": 0.71, "largest_move_of_a_slab_atom_Å": 0.91, "the_last_copy_is_bonded": "N to 1 Co and 1 Si", "the_last_copy's_wavenumbers_cm-1": "396 493 696 913 1145 1252 1582 2255 3050", "structure_Å": "N 2.63 8.62 1.82; H 1.82 8.19 2.29; H 3.14 9.20 2.50; N -0.02 6.96 1.79; H -0.34 7.93 1.96; H -0.23 6.44 2.65; N 2.69 3.59 1.88; H 3.15 2.87 2.44; H 1.94 3.95 2.47; N 2.97 0.55 2.02; H 2.40 1.27 2.47; H 3.86 0.48 2.53; N 12.09 3.75 1.97; H 11.88 4.62 2.46; H 12.79 3.24 2.52; N 8.49 -0.01 1.01; H 7.73 0.45 1.53; H 8.98 -0.66 1.63; N 5.40 3.13 0.98; H 5.70 2.32 1.54; H 4.58 3.56 1.45; N 7.05 4.75 2.49; H 6.55 4.19 3.19; H 8.00 4.90 2.81; N 10.10 5.94 1.44; H 9.62 5.04 1.54; H 10.36 6.33 2.36; N 8.20 7.88 1.49; H 7.42 7.24 1.67; H 8.62 8.18 2.38; N 0.12 0.92 1.42; H -0.44 1.51 2.04; H 0.77 0.32 1.93; N 9.40 2.44 1.74; H 8.78 2.30 2.54; H 10.24 2.99 2.00; N 4.74 6.53 1.73; H 4.38 5.71 2.23; H 5.48 6.92 2.33; N 2.29 6.13 0.84; H 1.41 6.50 1.36; H 2.64 5.31 1.36"}}, {"copies": 18, "per_nm²": 15.4, "mean_of_all_copies_eV": {"rev-vdW-DF2": 0.26, "r²SCAN+rVV10": 0.21, "optB88-vdW": 0.21, "RPBE": 0.88}, "in_rev-vdW-DF2": {"copies_by_their_bonds": {"N to 1 Co and 1 Si": 12, "N to 1 Si": 4, "N to 2 Co": 1, "N to 1 Co": 1}, "bonds_to_the_slab_Å": {"N–Co": "1.90 to 2.14", "N–Si": "1.78 to 1.95"}, "to_the_nearest_other_copy_Å": "2.51 to 2.73", "mean_bader_charge_e": -0.67, "work_function_eV": 2.45, "moment_of_the_cell_μB": 0.42, "largest_move_of_a_slab_atom_Å": 1.26, "the_last_copy_is_bonded": "N to 1 Co and 1 Si", "the_last_copy's_wavenumbers_cm-1": "369 440 622 755 858 1023 1577 3143 3361", "structure_Å": "N 2.82 8.74 1.80; H 1.97 8.56 2.34; H 3.42 9.33 2.40; N -0.90 8.00 0.99; H 0.02 8.31 1.35; H -1.41 7.93 1.88; N 3.06 3.64 2.04; H 2.51 4.25 2.67; H 3.12 2.78 2.59; N 0.41 3.38 3.00; H 1.25 3.22 3.56; H -0.27 3.85 3.60; N 3.52 0.69 2.04; H 2.75 1.04 2.61; H 4.38 1.11 2.40; N 11.41 3.26 0.90; H 10.69 3.99 1.03; H 11.31 2.70 1.75; N 8.36 0.18 0.94; H 7.48 0.70 1.00; H 8.45 -0.32 1.83; N 5.38 2.97 0.88; H 5.78 2.17 1.38; H 4.57 3.34 1.45; N 6.57 7.16 1.24; H 6.04 7.73 1.91; H 7.06 6.44 1.79; N 6.76 4.58 2.54; H 5.82 4.72 2.92; H 7.14 3.78 3.06; N 9.40 5.53 2.36; H 8.44 5.27 2.66; H 9.72 6.20 3.07; N 9.02 7.99 1.36; H 8.23 7.85 1.99; H 9.73 8.42 1.96; N 1.01 1.54 1.07; H 0.54 1.93 1.90; H 1.45 0.65 1.32; N 10.77 0.68 1.94; H 10.35 -0.03 2.56; H 11.42 1.21 2.53; N 8.80 2.65 1.80; H 8.07 2.27 2.41; H 9.24 3.46 2.27; N 4.32 6.22 1.89; H 3.91 5.29 2.11; H 4.97 6.48 2.62; N 2.02 6.37 0.91; H 1.24 6.98 1.16; H 2.18 5.75 1.70; N -0.39 5.59 1.76; H -1.24 5.32 2.29; H 0.12 6.24 2.36"}}, {"copies": 19, "per_nm²": 16.2, "mean_of_all_copies_eV": {"rev-vdW-DF2": 0.39, "r²SCAN+rVV10": 0.34, "optB88-vdW": 0.37, "RPBE": 1.03}, "in_rev-vdW-DF2": {"copies_by_their_bonds": {"N to 1 Co and 1 Si": 9, "N to 1 Si": 5, "N to 2 Co": 3, "N to 1 Co": 2}, "bonds_to_the_slab_Å": {"N–Co": "1.94 to 2.04", "N–Si": "1.79 to 1.91"}, "to_the_nearest_other_copy_Å": "2.38 to 2.73", "mean_bader_charge_e": -0.62, "work_function_eV": 2.66, "largest_move_of_a_slab_atom_Å": 1.46, "the_last_copy_is_bonded": "N to 1 Co and 1 Si", "the_last_copy's_wavenumbers_cm-1": "444 512 651 874 961 1167 1655 2561 3443", "structure_Å": "N 3.09 1.89 2.71; H 3.32 1.24 3.47; H 2.22 2.35 2.95; N 7.12 0.02 0.90; H 7.05 -0.63 1.72; H 7.42 0.94 1.27; N 0.90 6.24 0.87; H 0.89 5.58 1.68; H 1.17 7.19 1.16; N -1.55 6.05 1.74; H -0.77 6.32 2.34; H -2.01 5.29 2.26; N 7.95 3.09 2.10; H 8.75 3.44 2.64; H 7.14 3.56 2.48; N 9.51 0.94 2.06; H 8.73 1.49 2.47; H 9.73 0.14 2.65; N 3.09 4.17 1.21; H 2.47 4.86 1.64; H 3.46 3.59 1.97; N 5.86 7.41 1.79; H 5.55 8.37 1.73; H 5.37 7.05 2.62; N 0.09 1.20 1.14; H -0.50 1.92 1.56; H 0.60 0.74 1.89; N 10.23 8.01 3.12; H 10.92 7.53 3.70; H 9.55 8.44 3.74; N 0.28 3.90 1.98; H -0.56 3.91 2.58; H 0.87 3.14 2.31; N 5.82 5.04 1.55; H 6.47 5.43 2.23; H 4.97 4.76 2.04; N 8.48 6.03 1.05; H 8.65 5.11 1.48; H 7.59 6.36 1.44; N 10.27 3.15 0.84; H 10.29 2.52 1.66; H 10.56 4.10 1.11; N 4.71 0.13 1.80; H 5.45 0.54 2.36; H 4.31 -0.60 2.39; N 3.16 7.03 2.15; H 2.27 7.08 2.66; H 3.68 6.26 2.57; N 5.46 2.62 1.06; H 4.90 2.87 1.88; H 6.14 1.94 1.40; N -0.78 9.10 1.03; H -1.31 9.10 1.93; H -0.16 8.30 1.21; N 8.27 8.42 1.70; H 8.36 9.18 2.37; H 7.34 7.93 1.88"}}], "denser_layers": "The search stopped once further copies bound over 3.5 eV more weakly than a lone one on PET-MAD. Beyond 18 in the cell further copies bind over 3.5 eV more weakly than a lone one in rev-vdW-DF2, so those rows are forced packings. A real layer may saturate well before that, or take up more by rebuilding the face further.", "lower_structures": ["In rev-vdW-DF2, with 19 in the cell, a start in which two copies came within bonding distance ended 3.40 eV a cell lower, so that layer is at best metastable."], "whether_the_methods_agree_on_further_copies": {"margin_eV": 0.05, "on_each_member's_sign": {"agree": 3, "disagree": 0, "too_close_to_tell": 1}, "on_each_pair's_order": {"agree": 6, "disagree": 0}}, "doubts": ["Some of these results are doubtful; see the notes after them."], "notes_on_the_results": {"doubts": ["The layer of 1 has a moment, but r²SCAN+rVV10 would make the whole slab a magnet. So that method ran without spin, and its energy includes rev-vdW-DF2's change with spin, of -0.00 eV.", "The layer of 4 has a moment, but r²SCAN+rVV10 would make the whole slab a magnet. So that method ran without spin, and its energy includes rev-vdW-DF2's change with spin, of -0.01 eV.", "The layer of 6 has a moment, but r²SCAN+rVV10 would make the whole slab a magnet. So that method ran without spin, and its energy includes rev-vdW-DF2's change with spin, of -0.01 eV.", "The layer of 14 has a moment, but r²SCAN+rVV10 would make the whole slab a magnet. So that method ran without spin, and its energy includes rev-vdW-DF2's change with spin, of -0.01 eV.", "The layer of 18 has a moment, but r²SCAN+rVV10 would make the whole slab a magnet. So that method ran without spin, and its energy includes rev-vdW-DF2's change with spin, of -0.01 eV.", "With 10, 12, 13, 14, 18, 19 in the cell, atoms of the slab move by up to 1.5 Å, which the listed structures don't show. So those energies include a lifting of atoms or a rebuilding of the face, which wasn't searched for itself. They can lie several eV a cell above the lowest, so no further copy's energy is listed between such a row and the next."]}, "run_times": ["a search for a fragment's layers with the learned potential PET-MAD (162 atoms): 5,004 s on 16 vCPUs (AMD EPYC).", "anneals by molecular dynamics, and relaxations with a learned potential, and not DFT, 10 runs (99 to 153 atoms): 100 to 129 s each on one shared H100.", "relaxations with a learned potential, and not DFT, 10 runs (99 to 153 atoms): 1 to 3 s each on one shared H100.", "rev-vdW-DF2 relaxation of a slab in our DFT code, 41 runs (96 to 153 atoms): 26 to 663 s each on 16 vCPUs (AMD EPYC).", "rev-vdW-DF2 single point on a slab in our DFT code, with a search for lower electronic states, 17 runs (96 to 153 atoms): 18 to 2,155 s each on 16 vCPUs (AMD EPYC).", "r²SCAN+rVV10 single point on a slab in our DFT code, with a search for lower electronic states, 11 runs (96 to 153 atoms): 173 to 373 s each on 16 vCPUs (AMD EPYC, Intel Xeon).", "optB88-vdW single point on a slab in our DFT code, with a search for lower electronic states, 7 runs (96 to 153 atoms): 42 to 1,742 s each on 16 vCPUs (AMD EPYC).", "RPBE single point on a slab in our DFT code, with a search for lower electronic states, 7 runs (96 to 153 atoms): 36 to 1,486 s each on 16 vCPUs (AMD EPYC).", "rev-vdW-DF2 force constants of an adsorbate by finite differences in our DFT code, 10 runs (99 to 153 atoms): 408 to 646 s each on 16 vCPUs (AMD EPYC).", "optB88-vdW single point on a slab in our DFT code, with a search for lower electronic states, 4 runs (108 to 150 atoms): 614 to 1,022 s each on 32 vCPUs (AMD EPYC, Intel Xeon).", "RPBE single point on a slab in our DFT code, with a search for lower electronic states, 4 runs (108 to 150 atoms): 372 to 801 s each on 32 vCPUs (AMD EPYC)."]}